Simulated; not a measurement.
{"formula": "CH5S", "space_group": "Cc", "property": "band gap", "method": {"name": "HSE06, without phonons or spin–orbit coupling", "program": "dft", "known_error": "In our tests HSE06 closed several narrow gaps, of up to 0.3 eV, and an optical one of 0.75 eV. A zero can also be false where the real crystal has a lower symmetry."}, "notes": ["The calculation keeps the crystal's symmetry, so it could miss a gap that needs orbitals or charges to order, or atoms to pair."], "caution": "The crystal's structure or ground state is in some doubt; see the notes after the results.", "values": {"band_gap_eV": 0.0}, "structure": {"cell": {"a": 7.581, "b": 10.286, "c": 4.641, "beta": 120.52}, "sites": [["C", "4a", 0, 0.1447, 0], ["H", "4a", 0.0262, 0.2005, 0.2178], ["H", "4a", 0.117, 0.1689, 0.9386], ["H", "4a", 0.1552, 0.4081, 0.5853], ["H", "4a", 0.3495, 0.3317, 0.2885], ["H", "4a", 0.5083, 0.4588, 0.5549], ["S", "4a", 0.4811, 0.0219, 0.9419]], "relaxed_in": "r²SCAN+rVV10", "starting_structure": "a calculated one from the Alexandria database"}, "ground_state": {"method": "r²SCAN+rVV10", "program": "dft", "energy_above_hull_meV_per_atom": 53, "band_gap_eV": 0.0, "magnetic_order": "none"}, "notes_on_the_results": {"notes": ["The bands touch, cross or nearly do, so any gap is under 0.05 eV.", "The band edges aren't followed once the gap has closed, so how far the bands overlap or have crossed is unknown.", "The remaining notes are on the crystal's structure and ground state.", "The ground state's bands, in r²SCAN+rVV10, touch or overlap only slightly, and that functional can close a real gap."]}, "run_times": {"this_property": ["HSE06 single point with band energies (14 atoms, 90 k-points, bands at 6 k-points): 18 s on 16 vCPUs (Intel Xeon)."]}}